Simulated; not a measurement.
{"formula": "Y12Ni6Sn", "space_group": "Im-3", "property": "magnetic ground state among collinear orders", "method": {"name": "r²SCAN", "program": "dft", "known_error": "On metals of V to Ni other than oxides and halides in our tests, it told rightly whether a magnet has a net moment or is an antiferromagnet in 82 of 96, made strong magnets' net moments 14% too large on average, and gave moments to 13 of 22 that have no magnetic order. Its competing phases and elements may have used one too. Put on one zero, their energies agreed within 0.13 meV per atom in nine of ten, but about one magnetic run in fifty ended in another state."}, "notes": ["The moments are spins alone, and a site's is that within a sphere whose radius is about 0.4 of its atom's shortest bond.", "The values with spin–orbit coupling rest on a further run, with no atom moved and the spins started along c. All the others leave it out."], "caution": "Some of these results are doubtful; see the notes after them.", "structure": {"cell": {"a": 9.735}, "sites": [["Y", "24g", 0, 0.189, 0.3045], ["Ni", "12e", 0.1203, 0, 0.5], ["Sn", "2a", 0, 0, 0]], "relaxed_in": "r²SCAN", "starting_structure": "a calculated one from the Materials Cloud three-dimensional crystals database, as copied in the data set Massive Atomic Diversity"}, "values": {"magnetic_order": "ferromagnetic", "kind_of_order_is_decided_in_this_method": true, "net_moment_μB_per_formula_unit": 1.74, "magnetisation_T": 0.044, "site_moments_μB": {"Ni": 0.08}, "spin_polarisation_at_fermi_level_percent": -13, "with_spin_orbit": {"net_spin_moment_μB_per_formula_unit": 1.77}, "without_it_on_the_same_k_points": {"net_spin_moment_μB_per_formula_unit": 1.78}, "list_of_orders": [{"order": "parallel spins", "energy_meV_per_magnetic_atom": 0}, {"order": "no moments", "energy_meV_per_magnetic_atom": 6.3}]}, "ground_state": {"method": "r²SCAN", "program": "dft", "energy_above_hull_meV_per_atom": 0}, "notes_on_the_results": {"notes": ["By their coarse meshes of k-points, the list's energies can be several meV off.", "The polarisation is averaged over about 0.1 eV, and is negative since it favours the minority spin.", "DFT often gives a metal weak moments that the real one lacks, so this one's may not be real.", "This is the lowest state found from eight collinear starts. The list's distances and energies, per Ni, are from rougher runs with fewer k-points, on the structure relaxed from parallel spins. With the full k-points, and relaxed only where that promised a gain, the best other state lies 5.7 meV per Ni higher. Most of the moment lies outside the spheres of the atoms that count as magnetic, so these energies aren't couplings between those atoms' spins."]}}